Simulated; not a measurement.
{"formula": "Na2GeTeS4", "space_group": "I-4", "property": "Bader charges", "method": {"name": "r²SCAN, with Bader's analysis of the density", "program": "our DFT code", "known_error": "In our tests on over 100 crystals, our DFT code's and VASP's mean charges of an element differed by 0.01 e in the median, and by about 0.3 e at most, in perchlorates, where our DFT code's match a calculation with all the electrons."}, "notes": ["A Bader charge is not an oxidation state: in a salt it's usually smaller, and in an alloy it also counts how the atoms share the space.", "Our own script averages the atoms' charges, and gives any maximum of the density on a bond between two like atoms of a non-metal or metalloid to those atoms.", "The values leave out spin–orbit coupling.", "The remaining notes are on the crystal's structure and ground state.", "The gap in r²SCAN is typically 20 to 30% too narrow, by our tests."], "values": {"mean_charges_e": {"Na": 0.86, "Ge": 1.4, "Te": 0.58, "S": -0.92}, "mean_basin_volumes_Å3": {"Na": 9.7, "Ge": 12.9, "Te": 32.0, "S": 30.8}}, "structure": {"cell": {"a": 7.387, "c": 6.871}, "sites": [["Na", "2a", 0, 0, 0], ["Na", "2c", 0, 0.5, 0.25], ["Ge", "2b", 0, 0, 0.5], ["Te", "2d", 0, 0.5, 0.75], ["S", "8g", 0.1663, 0.1754, 0.6965]], "relaxed_in": "r²SCAN", "starting_structure": "a calculated one from the Alexandria database"}, "ground_state": {"method": "r²SCAN", "program": "our DFT code", "energy_above_hull_meV_per_atom": 65, "magnetic_order": "none"}, "run_times": {"this_property": ["Our DFT code, r²SCAN single point with Bader charges (8 atoms, 192 k-points): 17 s on 4 vCPUs (Intel Xeon)."]}}